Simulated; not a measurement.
{"formula": "Sc2Al", "space_group": "P6_3/mmc", "property": "relaxed structure and ground state", "method": {"name": "BEEF-vdW", "program": "VASP 6.6.1", "in_general": "The crystal is relaxed with density functional theory in VASP, a plane-wave PAW code, using BEEF-vdW, a nonlocal van der Waals functional that was trained on molecules, solids and surfaces, with spin. DFT starts from a learned potential's guess (PET-MAD or PET-OMat) where that lies near the starting structure, and from the starting structure too where the guess goes far. A few collinear magnetic orders are tried wherever a moment survives, and the relaxation keeps the starting symmetry unless such an order lowers it. All this is at 0 K, for perfectly ordered crystals, without zero-point energy, spin–orbit coupling or a Hubbard U. VASP gives the energies, forces and stresses, and our own optimiser moves the atoms and the cell, with the stress corrected for the finite cutoff."}, "values": {"volume_Å3_per_atom": 21.2, "density_g_per_cm3": 3.05, "formation_energy_eV_per_atom": -0.351, "band_gap_eV": 0.0, "magnetic_order": "ferromagnetic", "net_spin_moment_μB_per_formula_unit": 0.26, "largest_atomic_spin_moment_μB": 0.1}, "structure": {"cell": {"a": 4.89, "c": 6.141}, "sites": [["Sc", "2a", 0, 0, 0], ["Sc", "2c", "1/3", "2/3", 0.25], ["Al", "2d", "1/3", "2/3", 0.75]], "relaxed_in": "BEEF-vdW", "starting_structure": "a calculated one from the Materials Project", "before_relaxation": {"space_group": "P6_3/mmc", "cell": {"a": 4.893, "c": 6.161}, "sites": [["Sc", "2a", 0, 0, 0], ["Sc", "2c", "1/3", "2/3", 0.25], ["Al", "2d", "1/3", "2/3", 0.75]]}}, "notes_on_the_results": {"notes": ["Relaxed Sc₂Al: space group P6_3/mmc, 6 atoms in the primitive cell, 21.20 Å³ per atom, 3.05 g/cm³", "Neighbours: Sc1 has 8 Sc (2 at 3.07 and 6 at 3.21 Å) and 6 Al at 3.21 Å. Sc2 has 5 Al (3 at 2.82 and 2 at 3.07 Å) and 6 Sc at 3.21 Å. Al has 11 Sc (3 at 2.82, 2 at 3.07 and 6 at 3.21 Å).", "Formation energy: −0.351 eV per atom, from hcp Sc (space group P6_3/mmc, ferromagnetic in BEEF-vdW, unlike the real metal) and fcc Al (space group Fm-3m).", "Magnetism: undecided, since the lowest states are too close to rank with confidence. The results here are for one of them, which is ferromagnetic, with a net moment of 0.26 μB per formula unit (μ₀M = 0.047 T). The moments within atomic spheres, whose radii are about 0.4 of each atom's shortest bond and so grow with it, are Sc1 0.10, Sc2 0.06 μB. DFT often gives a metal weak moments that the real one lacks, so these may not be real.", "This is the lowest state found from seven collinear starts. With the full k-points, and relaxed only where that promised a gain, the best other state, which has no moments, lies 0.3 meV per Sc higher.", "Band gap (BEEF-vdW): none, so it is a metal. The density of states at the Fermi level, averaged over about 0.1 eV, is 1.35 per eV per atom. Its spin polarisation is 17%, in favour of the majority spin."]}, "run_times": {"this_calculation": ["VASP, BEEF-vdW single point, 11 runs: from 36 s (6 atoms, 240 k-points, light settings) to 8.7 min (12 atoms, 120 k-points, spin-polarised, light settings) on 16 vCPUs, summing to 26 min.", "The learned potential PET-OMat, finite-difference Hessian to precondition DFT's relaxation (6 atoms): 9 s on 4 vCPUs (AMD EPYC).", "VASP, BEEF-vdW relaxation (6 atoms, 180 k-points, 4 steps): 2.6 min on 16 vCPUs (AMD EPYC).", "VASP, BEEF-vdW single point with band energies (6 atoms, 448 k-points, bands at 104 k-points, spin-polarised): 2.4 min on 16 vCPUs (Intel Xeon).", "Together these used 8.4 vCPU-hours."]}}